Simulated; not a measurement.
{"formula": "C6H4Cl2MnN2", "space_group": "P2_1/c", "property": "phonon spectrum", "method": {"name": "harmonic phonons by finite displacements in r²SCAN+rVV10", "program": "The DFT code for the forces and phonopy 4.13 for the interpolation, with our own scripts for the force constants and sums", "known_error": "In our tests of r²SCAN on magnetic insulators, mostly with a U, the highest optical frequency at Γ, without any longitudinal shift, was typically 1% from the measured one and at worst 35% (17 crystals), and the entropy, which lacks the spins' part, up to 22% too low (4)."}, "notes": ["The force constants are from frozen waves at 8 distinct wavevectors, on a superlattice that is at least 7 Å across.", "The LO–TO splitting is from Born charges and ε∞ found by perturbation theory with PBEsol+U, on the crystal as relaxed in PBEsol+U, with a U of 3.9 eV on Mn, so the longitudinal modes and the highest frequency are less sure than the rest.", "The sums over the modes are given whether or not the crystal survives to each temperature, and leave out anharmonicity, thermal expansion and the spins' part.", "An instability between the calculated wavevectors could be missed, as could a weak one to a uniform strain.", "The Debye temperature is that of a Debye spectrum with the same mean frequency, and can lie far from the usual one, which rests on the sound waves.", "A negative frequency is an imaginary one.", "Wavevectors q are in the reciprocal axes of the conventional cell.", "The remaining notes are on the crystal's structure and ground state.", "Without a U, the gap in r²SCAN+rVV10 of a compound with moments on an open d shell can be several times too narrow.", "r²SCAN+rVV10 can choose the wrong magnetic order, or give one to a crystal that really has none."], "caution": "Some of these results are doubtful; see the notes after them.", "values": {"has_imaginary_modes": null, "highest_frequency_cm-1": 3220, "optical_frequencies_at_gamma_cm-1": [13, 21, 24, 27, 31, 33, 43, 44, 45, 46, 49, 53, 60, 60, 63, 64, 65, 69, 78, 79, 96, 97, 104, 108, 109, 110, 110, 111, 111, 121, 121, 129, 132, 137, 139, 139, 141, 145, 145, 153, 154, 166, 167, 177, 182, 197, 197, 197, 199, 201, 202, 202, 204, 204, 208, 217, 220, 227, 227, 230, 231, 254, 256, 256, 265, 364, 364, 365, 365, 409, 409, 410, 410, 478, 478, 483, 483, 570, 570, 570, 570, 573, 573, 573, 573, 662, 662, 662, 662, 709, 709, 709, 709, 806, 807, 807, 807, 825, 825, 825, 825, 941, 941, 941, 941, 981, 982, 982, 982, 1021, 1021, 1021, 1021, 1051, 1051, 1051, 1052, 1072, 1072, 1074, 1074, 1140, 1140, 1141, 1142, 1216, 1218, 1219, 1221, 1235, 1235, 1236, 1236, 1318, 1318, 1318, 1318, 1359, 1359, 1360, 1360, 1441, 1441, 1442, 1444, 1500, 1500, 1500, 1502, 1593, 1594, 1594, 1595, 1628, 1628, 1629, 1629, 2295, 2296, 2296, 2297, 3173, 3173, 3173, 3173, 3198, 3198, 3198, 3198, 3206, 3206, 3206, 3206, 3220, 3220, 3220, 3220], "frequencies_at_zone_boundary_cm-1": {"q = (0, 1/2, 1/2)": [4, 4, 24, 24, 24, 24, 30, 30, 42, 42, 44, 44, 50, 50, 50, 50, 59, 59, 62, 62, 74, 74, 87, 87, 103, 103, 110, 110, 110, 110, 111, 111, 121, 121, 133, 133, 134, 134, 139, 139, 146, 146, 154, 154, 167, 167, 180, 180, 197, 197, 199, 199, 201, 201, 202, 202, 205, 205, 222, 222, 229, 229, 231, 231, 256, 256, 261, 261, 365, 365, 365, 365, 409, 409, 409, 409, 481, 481, 481, 481, 570, 570, 570, 570, 573, 573, 573, 573, 662, 662, 662, 662, 709, 709, 709, 709, 806, 806, 807, 807, 825, 825, 825, 825, 941, 941, 941, 941, 981, 981, 982, 982, 1021, 1021, 1021, 1021, 1051, 1051, 1052, 1052, 1073, 1073, 1074, 1074, 1141, 1141, 1141, 1141, 1218, 1218, 1219, 1219, 1235, 1235, 1235, 1235, 1318, 1318, 1318, 1318, 1360, 1360, 1360, 1360, 1442, 1442, 1443, 1443, 1500, 1500, 1501, 1501, 1594, 1594, 1594, 1594, 1628, 1628, 1630, 1630, 2296, 2296, 2296, 2296, 3173, 3173, 3173, 3173, 3198, 3198, 3198, 3198, 3206, 3206, 3206, 3206, 3220, 3220, 3220, 3220], "q = (0, 1/2, 0)": [4, 4, 23, 23, 25, 25, 30, 30, 39, 39, 45, 45, 47, 47, 53, 53, 58, 58, 61, 61, 75, 75, 89, 89, 103, 103, 110, 110, 111, 111, 112, 112, 121, 121, 131, 131, 135, 135, 139, 139, 145, 145, 153, 153, 166, 166, 180, 180, 197, 197, 199, 199, 201, 201, 203, 203, 206, 206, 221, 221, 229, 229, 236, 236, 254, 254, 261, 261, 365, 365, 365, 365, 409, 409, 410, 410, 481, 481, 481, 481, 570, 570, 570, 570, 573, 573, 573, 573, 662, 662, 662, 662, 709, 709, 709, 709, 806, 806, 807, 807, 825, 825, 825, 825, 941, 941, 941, 941, 981, 981, 982, 982, 1021, 1021, 1021, 1021, 1051, 1051, 1052, 1052, 1072, 1072, 1074, 1074, 1140, 1140, 1141, 1141, 1217, 1217, 1220, 1220, 1235, 1235, 1236, 1236, 1318, 1318, 1318, 1318, 1359, 1359, 1360, 1360, 1442, 1442, 1443, 1443, 1500, 1500, 1502, 1502, 1594, 1594, 1594, 1594, 1628, 1628, 1630, 1630, 2296, 2296, 2297, 2297, 3173, 3173, 3173, 3173, 3198, 3198, 3198, 3198, 3206, 3206, 3206, 3206, 3220, 3220, 3220, 3220], "q = (0, 0, 1/2)": [8, 8, 22, 22, 23, 23, 33, 33, 35, 35, 44, 44, 47, 47, 53, 53, 55, 55, 65, 65, 76, 76, 87, 87, 102, 102, 109, 109, 110, 110, 112, 112, 121, 121, 130, 130, 138, 138, 143, 143, 146, 146, 154, 154, 167, 167, 179, 179, 197, 197, 200, 200, 202, 202, 202, 202, 205, 205, 220, 220, 228, 228, 230, 230, 256, 256, 265, 265, 364, 364, 365, 365, 409, 409, 410, 410, 478, 478, 483, 483, 570, 570, 570, 570, 573, 573, 573, 573, 662, 662, 662, 662, 709, 709, 709, 709, 806, 806, 807, 807, 825, 825, 825, 825, 941, 941, 941, 941, 981, 981, 982, 982, 1021, 1021, 1021, 1021, 1051, 1051, 1052, 1052, 1073, 1073, 1074, 1074, 1140, 1140, 1142, 1142, 1217, 1217, 1220, 1220, 1235, 1235, 1236, 1236, 1318, 1318, 1318, 1318, 1360, 1360, 1360, 1360, 1441, 1441, 1444, 1444, 1500, 1500, 1501, 1501, 1594, 1594, 1594, 1594, 1628, 1628, 1629, 1629, 2296, 2296, 2296, 2296, 3173, 3173, 3173, 3173, 3198, 3198, 3198, 3198, 3206, 3206, 3206, 3206, 3220, 3220, 3220, 3220], "q = (1/2, 0, 0)": [40, 40, 47, 48, 72, 73, 73, 76, 80, 82, 82, 83, 84, 85, 89, 89, 96, 99, 100, 100, 107, 108, 109, 111, 112, 113, 115, 120, 124, 126, 128, 130, 136, 137, 138, 141, 151, 154, 155, 158, 164, 164, 167, 168, 182, 182, 182, 187, 201, 201, 203, 203, 203, 206, 207, 207, 216, 217, 219, 219, 240, 240, 242, 243, 250, 250, 251, 251, 374, 374, 374, 375, 418, 418, 418, 419, 478, 479, 479, 479, 570, 570, 570, 570, 582, 583, 583, 583, 659, 660, 660, 660, 715, 715, 716, 716, 804, 804, 804, 805, 834, 834, 834, 834, 946, 946, 948, 948, 987, 987, 987, 988, 1024, 1024, 1025, 1025, 1047, 1048, 1048, 1048, 1070, 1070, 1070, 1070, 1137, 1137, 1137, 1137, 1213, 1213, 1213, 1213, 1233, 1233, 1233, 1233, 1311, 1311, 1311, 1311, 1358, 1358, 1358, 1358, 1440, 1440, 1440, 1440, 1498, 1498, 1499, 1499, 1592, 1592, 1592, 1592, 1625, 1625, 1625, 1625, 2293, 2293, 2293, 2293, 3172, 3172, 3172, 3172, 3197, 3197, 3197, 3197, 3205, 3205, 3206, 3206, 3220, 3220, 3220, 3220], "q = (1/2, 0, 1/2)": [40, 40, 47, 47, 72, 72, 75, 75, 81, 81, 83, 83, 86, 86, 87, 87, 97, 97, 100, 100, 108, 108, 110, 110, 113, 113, 116, 116, 126, 126, 128, 128, 137, 137, 139, 139, 152, 152, 157, 157, 166, 166, 166, 166, 182, 182, 185, 185, 200, 200, 203, 203, 205, 205, 206, 206, 216, 216, 219, 219, 240, 240, 243, 243, 250, 250, 251, 251, 374, 374, 375, 375, 418, 418, 418, 418, 478, 478, 479, 479, 570, 570, 570, 570, 582, 582, 583, 583, 659, 659, 660, 660, 715, 715, 716, 716, 804, 804, 805, 805, 834, 834, 834, 834, 947, 947, 947, 947, 987, 987, 988, 988, 1024, 1024, 1025, 1025, 1048, 1048, 1048, 1048, 1070, 1070, 1070, 1070, 1137, 1137, 1137, 1137, 1213, 1213, 1213, 1213, 1233, 1233, 1233, 1233, 1311, 1311, 1311, 1311, 1358, 1358, 1358, 1358, 1440, 1440, 1440, 1440, 1498, 1498, 1498, 1498, 1592, 1592, 1592, 1592, 1625, 1625, 1625, 1625, 2293, 2293, 2293, 2293, 3172, 3172, 3172, 3172, 3197, 3197, 3197, 3197, 3206, 3206, 3206, 3206, 3220, 3220, 3220, 3220], "q = (1/2, 1/2, 0)": [43, 43, 44, 44, 73, 73, 76, 76, 81, 81, 84, 84, 84, 84, 90, 90, 98, 98, 99, 99, 105, 105, 108, 108, 114, 114, 119, 119, 124, 124, 126, 126, 137, 137, 139, 139, 152, 152, 158, 158, 164, 164, 167, 167, 182, 182, 185, 185, 202, 202, 202, 202, 204, 204, 207, 207, 217, 217, 219, 219, 240, 240, 243, 243, 250, 250, 251, 251, 374, 374, 375, 375, 418, 418, 419, 419, 479, 479, 479, 479, 570, 570, 570, 570, 582, 582, 583, 583, 659, 659, 660, 660, 715, 715, 716, 716, 804, 804, 804, 804, 834, 834, 834, 834, 946, 946, 948, 948, 987, 987, 988, 988, 1024, 1024, 1025, 1025, 1048, 1048, 1048, 1048, 1070, 1070, 1070, 1070, 1137, 1137, 1137, 1137, 1213, 1213, 1213, 1213, 1233, 1233, 1233, 1233, 1311, 1311, 1311, 1311, 1358, 1358, 1358, 1358, 1440, 1440, 1440, 1440, 1498, 1498, 1499, 1499, 1592, 1592, 1592, 1592, 1625, 1625, 1625, 1625, 2293, 2293, 2293, 2293, 3172, 3172, 3172, 3172, 3197, 3197, 3197, 3197, 3206, 3206, 3206, 3206, 3220, 3220, 3220, 3220], "q = (1/2, 1/2, 1/2)": [43, 43, 44, 44, 74, 74, 74, 74, 81, 81, 83, 83, 87, 87, 87, 87, 98, 98, 99, 99, 106, 106, 107, 107, 116, 116, 116, 116, 124, 124, 127, 127, 138, 138, 139, 139, 153, 153, 157, 157, 166, 166, 166, 166, 182, 182, 185, 185, 202, 202, 202, 202, 205, 205, 206, 206, 217, 217, 219, 219, 240, 240, 243, 243, 250, 250, 251, 251, 374, 374, 374, 374, 418, 418, 418, 418, 479, 479, 479, 479, 570, 570, 570, 570, 583, 583, 583, 583, 660, 660, 660, 660, 715, 715, 716, 716, 804, 804, 804, 804, 834, 834, 834, 834, 947, 947, 947, 947, 987, 987, 987, 987, 1024, 1024, 1025, 1025, 1048, 1048, 1048, 1048, 1070, 1070, 1070, 1070, 1137, 1137, 1137, 1137, 1213, 1213, 1213, 1213, 1233, 1233, 1233, 1233, 1311, 1311, 1311, 1311, 1358, 1358, 1358, 1358, 1440, 1440, 1440, 1440, 1498, 1498, 1499, 1499, 1592, 1592, 1592, 1592, 1625, 1625, 1625, 1625, 2293, 2293, 2293, 2293, 3172, 3172, 3172, 3172, 3197, 3197, 3197, 3197, 3206, 3206, 3206, 3206, 3220, 3220, 3220, 3220]}, "dispersion_cm-1": {"(ζ, 0, 0)": {"ζ = 0": [0, 0, 0, 13, 21, 23, 27, 31, 33, 43, 45, 45, 46, 49, 54, 60, 60, "…", 3206, 3206, 3220, 3220, 3220, 3220], "ζ = 1/4*": [25, 28, 29, 44, 53, 55, 56, 60, 66, 67, 68, 72, 72, 74, 75, 76, "…", 3206, 3206, 3206, 3206, 3220, 3220, 3220, 3220], "ζ = 1/2": [40, 40, 47, 47, 71, 73, 73, 76, 80, 82, 82, 83, 84, 85, 89, "…", 3205, 3205, 3206, 3206, 3220, 3220, 3220, 3220]}, "(0, ζ, 0)": {"ζ = 0": [0, 0, 0, 13, 21, 24, 27, 31, 33, 43, 44, 45, 46, 49, 53, 60, 61, "…", 3206, 3220, 3220, 3220, 3220], "ζ = 1/4*": [-1, 10, 14, 17, 23, 26, 26, 33, 34, 41, 45, 46, 48, 49, 52, "…", 3206, 3206, 3206, 3220, 3220, 3220, 3220], "ζ = 1/2": [4, 4, 23, 23, 25, 25, 30, 30, 39, 39, 45, 45, 47, 47, 53, 53, 58, 58, 61, 61, 75, 75, 89, 89, 103, 103, 110, 110, 111, 111, "…", 3198, 3198, 3206, 3206, 3206, 3206, 3220, 3220, 3220, 3220]}, "(0, 0, ζ)": {"ζ = 0": [0, 0, 0, 13, 21, 23, 27, 31, 33, 43, 44, 45, 46, 49, 53, 60, 60, "…", 3206, 3206, 3206, 3220, 3220, 3220, 3220], "ζ = 1/4*": [4, 12, 12, 18, 21, 23, 29, 31, 35, 42, 43, 44, 46, 50, 51, "…", 3206, 3206, 3220, 3220, 3220, 3220], "ζ = 1/2": [8, 8, 22, 22, 23, 23, 33, 33, 35, 35, 44, 44, 47, 47, 53, 53, 55, 55, 65, 65, 76, 76, 87, 87, 102, 102, 109, 109, 110, 110, "…", 3198, 3198, 3206, 3206, 3206, 3206, 3220, 3220, 3220, 3220]}}, "density_of_states": {"bin_width_cm-1": 200, "percent_of_modes": [28, 12, 9, 4, 9, 9, 9, 7, 2, 0, 0, 2, 0, 0, 0, 4, 4]}, "mean_frequency_cm-1": 897, "mean_frequency_by_element_cm-1": {"Mn": 155, "C": 844, "N": 609, "H": 1673, "Cl": 164}, "debye_temperature_of_the_mean_frequency_K": 1721, "widest_gap_cm-1": 875, "branch_groups": [{"branches": 48, "range_cm-1": [0, 187], "kinetic_energy_percent": {"C": 32, "Cl": 30, "N": 20, "Mn": 14}}, {"branches": 20, "range_cm-1": [194, 267], "kinetic_energy_percent": {"Cl": 48, "Mn": 26, "C": 15}}, {"branches": 4, "range_cm-1": [364, 375], "kinetic_energy_percent": {"C": 72, "H": 21}}, {"branches": 4, "range_cm-1": [409, 419], "kinetic_energy_percent": {"C": 52, "N": 29, "H": 19}}, {"branches": 4, "range_cm-1": [478, 483], "kinetic_energy_percent": {"C": 60, "N": 36}}, {"branches": 8, "range_cm-1": [569, 583], "kinetic_energy_percent": {"C": 83}}, {"branches": 4, "range_cm-1": [659, 663], "kinetic_energy_percent": {"C": 68, "N": 27}}, {"branches": 4, "range_cm-1": [709, 716], "kinetic_energy_percent": {"H": 42, "C": 40, "N": 17}}, {"branches": 4, "range_cm-1": [804, 807], "kinetic_energy_percent": {"C": 63, "N": 31}}, {"branches": 4, "range_cm-1": [825, 834], "kinetic_energy_percent": {"H": 62, "C": 35}}, {"branches": 4, "range_cm-1": [941, 948], "kinetic_energy_percent": {"H": 70, "C": 29}}, {"branches": 4, "range_cm-1": [981, 988], "kinetic_energy_percent": {"H": 70, "C": 30}}, {"branches": 4, "range_cm-1": [1021, 1025], "kinetic_energy_percent": {"H": 71, "C": 29}}, {"branches": 4, "range_cm-1": [1047, 1052], "kinetic_energy_percent": {"C": 83, "H": 11}}, {"branches": 4, "range_cm-1": [1070, 1074], "kinetic_energy_percent": {"C": 42, "H": 36, "N": 22}}, {"branches": 4, "range_cm-1": [1137, 1142], "kinetic_energy_percent": {"H": 67, "C": 30}}, {"branches": 4, "range_cm-1": [1213, 1221], "kinetic_energy_percent": {"H": 57, "C": 35}}, {"branches": 4, "range_cm-1": [1233, 1236], "kinetic_energy_percent": {"C": 55, "H": 39}}, {"branches": 4, "range_cm-1": [1311, 1318], "kinetic_energy_percent": {"C": 67, "N": 27}}, {"branches": 4, "range_cm-1": [1358, 1361], "kinetic_energy_percent": {"H": 74, "C": 26}}, {"branches": 4, "range_cm-1": [1440, 1444], "kinetic_energy_percent": {"C": 44, "H": 35, "N": 21}}, {"branches": 4, "range_cm-1": [1498, 1502], "kinetic_energy_percent": {"C": 54, "H": 41}}, {"branches": 4, "range_cm-1": [1592, 1595], "kinetic_energy_percent": {"C": 78, "H": 15}}, {"branches": 4, "range_cm-1": [1625, 1630], "kinetic_energy_percent": {"C": 82, "H": 12}}, {"branches": 4, "range_cm-1": [2293, 2297], "kinetic_energy_percent": {"C": 63, "N": 37}}, {"branches": 4, "range_cm-1": [3172, 3173], "kinetic_energy_percent": {"H": 92}}, {"branches": 4, "range_cm-1": [3197, 3198], "kinetic_energy_percent": {"H": 92}}, {"branches": 4, "range_cm-1": [3205, 3206], "kinetic_energy_percent": {"H": 92}}, {"branches": 4, "range_cm-1": [3220, 3220], "kinetic_energy_percent": {"H": 91}}], "zero_point_energy_meV_per_atom": 166.8, "vibrational_free_energy_meV_per_atom": {"50 K": 166, "100 K": 164, "200 K": 155, "298 K": 140, "600 K": 72, "1000 K": -61}, "vibrational_entropy_J_per_K_mol_atoms": {"50 K": 2.3, "100 K": 6.0, "200 K": 11.8, "298 K": 16.3, "600 K": 26.8, "1000 K": 36.6}, "isochoric_heat_capacity_J_per_K_mol_atoms": {"50 K": 3.7, "100 K": 6.9, "200 K": 10.1, "298 K": 12.5, "600 K": 17.5, "1000 K": 20.7}, "isochoric_specific_heat_at_298_K_J_per_g_K": 0.813, "mean_on_site_force_constant_N_per_m": {"Mn": 97, "C": 816, "N": 633, "H": 232, "Cl": 64}, "rms_displacement_along_one_axis_at_298_K_Å": null, "rms_displacement_along_one_axis_at_0_K_Å": null, "rms_displacement_by_axis_at_298_K_Å": null}, "structure": {"cell": {"a": 3.621, "b": 14.496, "c": 16.369, "beta": 92.72}, "sites": [["Mn", "4e", 0.2423, 0.1132, 0.4773], ["C", "4e", 0.217, 0.2077, 0.8749], ["C", "4e", 0.2399, 0.0513, 0.8207], ["C", "4e", 0.2544, 0.1484, 0.8086], ["C", "4e", 0.2715, 0.1652, 0.2917], ["C", "4e", 0.3072, 0.1858, 0.7312], ["C", "4e", 0.3136, 0.2194, 0.223], ["N", "4e", 0.2272, 0.5276, 0.3306], ["N", "4e", 0.2278, 0.2008, 0.3663], ["H", "4e", 0.1796, 0.1813, 0.9359], ["H", "4e", 0.2745, 0.0907, 0.2874], ["H", "4e", 0.3407, 0.1409, 0.6792], ["H", "4e", 0.352, 0.187, 0.1645], ["Cl", "4e", 0.2434, 0.7029, 0.9586], ["Cl", "4e", 0.266, 0.5103, 0.0901]], "relaxed_in": "r²SCAN+rVV10", "starting_structure": "a measured one from the Crystallography Open Database"}, "ground_state": {"method": "r²SCAN+rVV10", "program": "dft", "energy_above_hull_meV_per_atom": 253, "magnetic_order": "antiferromagnetic"}, "notes_on_the_results": {"notes": ["No mode is imaginary at the wavevectors that were calculated. Between them the interpolation dips to 8i cm⁻¹ in a few modes, which is probably its own error.", "The mode of 4 cm⁻¹ at q = (0, 1/2, 1/2) is within the calculation's noise of zero, and so might be imaginary.", "The optical frequencies at Γ are without the shift of the longitudinal modes, which takes none above the highest.", "The zone's boundary is listed only where a wave doubles the cell. The softest mode there has 32% of its kinetic energy on Cl, 26% on Mn, 24% on C and 15% on N, and moves the atoms mostly along a.", "The displacements are unsettled and may be far off, and the sums at 50 to 200 K are less sure than the rest, since they rest on the longest waves, which the interpolation makes too soft.", "The forces are those of its calculated antiferromagnetic order at 0 K.", "The dispersion's lines are in the reciprocal axes of the conventional cell, and run from Γ up to the wave that doubles the primitive cell. A point with * is interpolated, which is least sure for the lowest branches, and can make a real mode imaginary. At ζ = 0 the longitudinal modes have their shift for that direction. On a superlattice under 10 Å across, a low mode with * can be off by half or more, as one was in our test of HfVGe. Here the interpolation may well make the lowest modes too soft. Only the lowest and the highest modes are listed, and … stands for the rest.", "The remaining notes are on the crystal's structure and ground state.", "The crystal's relaxation began in space group Pnma with 60 atoms in the primitive cell, and didn't keep that symmetry."]}, "run_times": {"this_property": ["r²SCAN+rVV10 single point, 410 runs (spin-polarised): from 50 s (120 atoms, 24 k-points) to 10 min (240 atoms, 12 k-points) on 16 vCPUs, summing to 30 h.", "PBEsol+U single point (120 atoms, 6 k-points, spin-polarised): 17 s on 16 vCPUs (Intel Xeon).", "PBEsol+U relaxation, 3 runs (120 atoms, spin-polarised): from 50 s (6 k-points, 2 steps) to 2.3 min (6 k-points, 14 steps) on 16 vCPUs (Intel Xeon), summing to 5.3 min.", "PBEsol+U single point with band energies, 2 runs (120 atoms, 24 k-points, spin-polarised): 1.7 min (bands at 15 k-points) and 5.1 min (bands at 72 k-points) on 16 vCPUs (Intel Xeon).", "PBEsol+U DFPT permittivity and Born charges with their ground state (120 atoms, 8 k-points, further k-points of its own for the field's response, spin-polarised): 2.4 min on 16 vCPUs (AMD EPYC).", "phonopy, phonon spectrum and thermal properties from given force constants (60 atoms): 70 s on 4 vCPUs (Intel Xeon).", "phonopy, phonon density of states from given force constants (60 atoms): 6 s on 4 vCPUs (Intel Xeon).", "phonopy, phonon dispersion from given force constants (60 atoms): 4 s on 4 vCPUs (Intel Xeon).", "Together these used 479 vCPU-hours."]}}